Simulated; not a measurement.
{"step": "CH2CHCHC* → CHCHCHC* + H*", "face": "tetragonal WSi₂(112)", "about": "Part of a network of reactions for the thermal atomic layer deposition of WSi2 on itself. The slab was cut from the crystal at rev-vdW-DF2's lattice (a = 3.226, c = 7.858 Å), and is 8.4 Å thick, with its lowest 57% of atoms held and Si outermost. In rev-vdW-DF2 it had the lowest surface energy of 19 endings of 9 low-index faces that aren't polar, each in its smallest cell, at chemical potentials midway between those of the film's equilibria with its two neighbouring solids. In rev-vdW-DF2's tests of this slab with Cl, CO and an adatom, a finer k-mesh than the energies' moved an energy of adsorption by up to 0.005 eV (0.3%), a wider cell (where the site was the same) by 0.04 eV (2.4%), and more held layers by 0.09 eV (5.5%), where the percentages are of those energies' mean size. Its outer atoms shift off their symmetric places, in patterns that lie within 0.02 eV a cell of one another. The film is taken to be this form of the crystal, though it may grow in another, or be amorphous.", "method": "Plane-wave PAW DFT in our DFT code. rev-vdW-DF2 made the structures and vibrations, from starts that learned potentials proposed, and r²SCAN+rVV10, optB88-vdW and RPBE are single points on those structures. optB88-vdW is close kin to rev-vdW-DF2, so their agreement shows little, and RPBE has no dispersion, so it binds large fragments too weakly. A star marks what is adsorbed. Each fragment is alone in its cell on a clean face, where a film that grows is crowded and rough. Energies are electronic, with no zero-point energy unless they say so. The slab is W24Si60, with its lowest 48 atoms held, in a cell of 1.24 nm² by 25 Å, with a dipole correction. Its k-mesh is 2×2 shifted for structures and 3×3 for energies, which are extrapolated from a Gaussian smearing of 0.2 eV. Each energy had a search for lower electronic states. rev-vdW-DF2's also tested for a magnet, and the other methods have spin only where it found one. Wavenumbers are with the slab held still, so by the reduced mass the stretch of a bond to one of its atoms is too low, by up to about half where that atom is much the lighter. Reactants and products are each at their lowest found, and apart, from runs that aren't among those timed here. Atoms count as bonded within 1.22 times the sum of their covalent radii plus 0.1 Å, and hollows of different stacking aren't told apart.", "search": "The learned potential PET-MAD began 18 scans and 40 guesses with the bonds half made, and refined the lowest, which it also tried at 24 other places. Another learned potential climbed from 32 copies of the lowest tops. DFT tried 4 of the lowest paths, and a lower one may exist. Moves between sites and conformers are taken to be faster than the step. One calculator jumped between all these structures, which is the likely cause of any warning on its trajectory's energy.", "known_errors": ["Against 15 barriers of small molecules on Ru, Rh, Ir and NiAl, derived from measurements (three are those of functionals that match molecular beams, one of them RPBE), the mean absolute error was 0.41 eV (46% of the mean size) in rev-vdW-DF2, 0.50 (55%) in r²SCAN+rVV10, 0.35 (39%) in optB88-vdW and 0.16 (18%) in RPBE. On average rev-vdW-DF2 put the 7 from the gas 0.56 eV (77%) too low, the 5 splittings on the surface 0.29 eV (31%) too low and the 3 recombinations 0.28 eV (22%) too high. In rev-vdW-DF2, 29 differences between them of over 0.2 eV (0.87 on average) were 58% off, and 86% had the right sign. So rev-vdW-DF2 missed our pass mark (0.2 eV and 25%, with differences under 50% off and 85% right in sign). RPBE met it. Trends between faces are barely tested. No measured case had a halogen, a precursor or a large ligand, or was on Mo or a silicide.", "A random 162 steps were searched again on PET-MAD alone, about three times as hard and from another seed. In rev-vdW-DF2 its top was over 0.1 eV lower (about 14% of a typical barrier) in 24, and that much higher in 11. Only 10 of the lower ones were converged saddles that lead to the products, and those were at most 0.5 eV lower.", "As a test of the program alone, VASP made r²SCAN+rVV10 single points on the same structures for 1099 steps of smaller fragments without spin. Its barriers differed from our DFT code's by a mean 0.004 eV (0.6% of their mean size), and by at most 0.03."], "outcome": "The top is a saddle that was converged on DFT's forces, with a negative curvature along its mode. DFT relaxations from its two sides gave the structures before and after it. Those could stop at 0.05 eV/Å, so either may be a shelf and no true minimum.", "top_above_the_reactants_eV": {"rev-vdW-DF2": 1.44, "r²SCAN+rVV10": 1.55, "optB88-vdW": 1.46, "RPBE": 1.54, "range": "0.11 eV, 7% of their mean size (0.11 eV without RPBE)"}, "reaction_energy_eV": {"rev-vdW-DF2": 0.26, "r²SCAN+rVV10": 0.19, "optB88-vdW": 0.27, "RPBE": 0.42, "range": "0.23 eV, 81% of their mean size (0.08 eV without RPBE)", "signs": "agree"}, "rates": {"about": "By transition-state theory, at kT/h over the highest in free energy of the top and the two sides, with no tunnelling, diffusion or count of equivalent paths. Where two fragments meet, a constant is per site, and is to be multiplied by both coverages. The adsorbate's atoms vibrate harmonically on a rigid slab, with imaginary modes and those under 50 cm⁻¹ raised to that, which understates the entropy of what is loosely bound.", "°C": [200, 300, 400], "forward": {"rev-vdW-DF2_zero_point_change_to_the_top_eV": -0.18, "rev-vdW-DF2_prefactor_over_the_top_at_300_°C_per_s": "4.6e+12", "log10_rate_constant_per_s": {"rev-vdW-DF2": [-0.7, 1.7, 3.4], "r²SCAN+rVV10": [-1.9, 0.7, 2.5], "optB88-vdW": [-1.0, 1.4, 3.2], "RPBE": [-1.8, 0.7, 2.6], "range": [1.2, 1.0, 0.9], "range_without_RPBE": [1.2, 1.0, 0.9]}}, "backward": {"rev-vdW-DF2_zero_point_change_to_the_top_eV": -0.09, "rev-vdW-DF2_prefactor_over_the_top_at_300_°C_per_s": "1.1e+13", "log10_rate_constant_per_s": {"rev-vdW-DF2": [1.4, 3.5, 5.0], "r²SCAN+rVV10": [-0.5, 1.9, 3.6], "optB88-vdW": [1.2, 3.3, 4.8], "RPBE": [1.9, 3.9, 5.3], "range": [2.4, 2.0, 1.7], "range_without_RPBE": [1.9, 1.6, 1.4]}}}, "in_rev-vdW-DF2": {"apart": {"CH2CHCHC*": "C to 2 Si and 1 W; C to 1 Si", "CHCHCHC*": "C to 2 Si and 1 W; C to 1 W; C to 1 Si", "H*": "H to 1 Si"}, "along_the_path": {"before": {"eV_against_the_top_on_the_structures_mesh": -1.42, "parting_C6–H7_Å": 1.1, "bonded": "C to 2 Si and 1 W; C to 1 Si"}, "top": {"eV_against_the_top_on_the_structures_mesh": 0.0, "parting_C6–H7_Å": 1.74, "bonded": "C to 2 Si and 1 W; C to 1 Si; H to 1 Si"}, "after": {"eV_against_the_top_on_the_structures_mesh": -0.39, "parting_C6–H7_Å": 2.99, "bonded": "C to 2 Si and 1 W; C to 1 Si; H to 1 Si"}}, "at_the_top": {"bonds_to_the_slab_Å": {"C1–Si(s)": [1.9, 1.9], "C1–W(s)": [2.24], "C6–Si(s)": [1.86], "H7–Si(s)": [1.64]}, "own_bonds_Å": {"C1–C2": 1.44, "C2–H3": 1.1, "C2–C4": 1.39, "C4–H5": 1.1, "C4–C6": 1.41, "C6–H8": 1.1}, "bader_charge_e": -2.6, "bader_charges_e": {"C1": -1.54, "C2": -0.0, "H3": 0.02, "C4": -0.01, "H5": 0.02, "C6": -0.76, "H7": -0.37, "H8": 0.03}, "work_function_eV": {"clean": 4.63, "with_it": 4.35}, "d_band_centre_of_the_bonded_atoms_when_clean_eV": -0.31, "largest_move_of_a_slab_atom_Å": 0.47, "wavenumbers_cm-1": "870i 128 212 223 345 402 430 519 589 607 717 775 846 935 987 1133 1173 1222 1291 1405 1455 3001 3012 3033", "structure_Å": "C1 0.00 0.00 0.62; C2 -0.43 -0.22 1.97; H3 -0.03 0.47 2.73; C4 -1.29 -1.20 2.46; H5 -1.51 -1.12 3.53; C6 -1.93 -2.26 1.78; H7 -3.21 -1.65 0.77; H8 -2.58 -2.90 2.39; W(s) -0.04 -1.27 -1.23; Si(s) -0.98 1.21 -0.48; Si(s) 1.80 0.25 0.08; Si(s) -1.46 -2.88 0.09; Si(s) -4.18 -2.15 -0.45"}}, "doubts": ["Some of these results are doubtful; see the notes after them."], "notes_on_the_results": {"doubts": ["CH2CHCHC* moves distant atoms of the slab by up to 0.41 Å, so its energy may include a change of the face itself."]}, "run_times": ["a search for a fragment's poses with the learned potential PET-MAD (92 atoms): 550 s on 16 vCPUs (Intel Xeon).", "a search for a step's saddles with the learned potential PET-MAD (92 atoms): 891 s on 16 vCPUs (AMD EPYC).", "rev-vdW-DF2 search for a saddle and its ends in our DFT code, with the learned potential PET-MAD choosing the steps, 2 runs (92 atoms): 335 to 7,186 s each on 16 vCPUs (AMD EPYC, Intel Xeon).", "rev-vdW-DF2 relaxation of a slab in our DFT code (84 atoms): 26 s on 16 vCPUs (AMD EPYC).", "rev-vdW-DF2 single point on a slab in our DFT code, with a search for lower electronic states, 3 runs (84 to 92 atoms): 16 to 227 s each on 16 vCPUs (AMD EPYC).", "r²SCAN+rVV10 single point on a slab in our DFT code, with a search for lower electronic states, 2 runs (84 to 92 atoms): 82 to 144 s each on 16 vCPUs (AMD EPYC).", "optB88-vdW single point on a slab in our DFT code, with a search for lower electronic states, 2 runs (84 to 92 atoms): 29 to 120 s each on 16 vCPUs (AMD EPYC, Intel Xeon).", "RPBE single point on a slab in our DFT code, with a search for lower electronic states, 2 runs (84 to 92 atoms): 19 to 52 s each on 16 vCPUs (AMD EPYC).", "searches for saddles and their ends with a learned potential, and not DFT (92 atoms): 25 s on one shared H100.", "rev-vdW-DF2 force constants of an adsorbate by finite differences in our DFT code, 2 runs (92 atoms): 277 to 337 s each on 16 vCPUs (AMD EPYC)."]}